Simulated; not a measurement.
{"formula": "CsRb2CdH5", "space_group": "I4/mcm", "property": "band gap", "method": {"name": "HSE06, without phonons or spin–orbit coupling, but for the values that name the coupling", "program": "dft", "known_error": "In our tests on 150 semiconductors to which it gave 1 to 4 eV, HSE06 missed the measured gap by 0.3 eV on average, and was up to about 1 eV too narrow in ionic ones."}, "structure": {"cell": {"a": 8.079, "c": 12.334}, "sites": [["Cs", "4a", 0, 0, 0.25], ["Rb", "8h", 0.1804, 0.6804, 0], ["Cd", "4b", 0, 0.5, 0.25], ["H", "4c", 0, 0, 0], ["H", "16l", 0.1269, 0.6269, 0.3413]], "relaxed_in": "r²SCAN", "starting_structure": "a calculated one from the Alexandria database"}, "values": {"band_gap_eV": 3.78, "gap_type": "direct", "valence_top_at": "Γ", "conduction_bottom_at": "Γ", "least_direct_gap_eV": 3.78, "band_gap_with_spin_orbit_eV": 3.78}, "ground_state": {"method": "r²SCAN", "program": "dft", "energy_above_hull_meV_per_atom": 0, "band_gap_eV": 3.19, "magnetic_order": "none"}, "notes_on_the_results": {"notes": ["Spin–orbit coupling doesn't change the gap in r²SCAN on this structure, and so is taken not to change HSE06's."]}, "run_times": {"this_property": ["HSE06 single point with band energies (18 atoms, 16 k-points, bands at 1 k-point): 14 s on 16 vCPUs (Intel Xeon).", "r²SCAN+SOC single point with band energies (18 atoms, 3×3×3 k-mesh, with a search for the band edges over many further k-points): 12 s on 16 vCPUs (Intel Xeon).", "Together these used 6.9 vCPU-minutes.", "Of these, the runs added for a study of the band edges with spin–orbit coupling (methods run: r²SCAN+SOC) used 3.2 vCPU-minutes.", "A calculation may also rest on runs that weren't added for it."]}}